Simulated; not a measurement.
{"material": "amorphous SiO₂/largely crystalline HfO₂ with an oxide layer of 75% Po and 25% Ga", "family": "dipole layers between amorphous silica and largely crystalline hafnia", "design": {"dopant": "Po", "codopant": "Ga", "share": 25}, "added_cations_1e14_per_cm2": {"Ga": 1.81, "Po": 5.44}, "method": "Learned potentials made this structure. NEP89 quenched the two films, and PET-MAD relaxed them, and then, with every mass set to 25 u, melted the middle of the stack at 5000 K, held it at 3200 K for 4.5 ps, cooled it to 1400 K in 9 ps and then to 100 K, and relaxed it. r²SCAN at 500 eV (PAW, Γ point, dipole correction) then relaxed it for up to 12 steps, towards 0.12 eV/Å. Atoms tagged 0 stayed where the potentials put them, and those tagged 2 moved as one body. The undoped stacks' and crystalline oxides' values were calculated beforehand in the DFT code, with the same PAW files. A threshold shift is the vacuum step of a blank, which is the same stack with a layer of HfO₂, less this stack's.", "check_against_measurements": "This method missed its check: for six elements, differences between mean shifts were 0.32 V off, where 0.25 was allowed and predicting no change gives 0.44. That supports a large change's direction, and not its size. The other quantities are unchecked. No measured shift was compared for Ga. No measured shift was compared for Po.", "limits": "There is no silicon channel, gate metal or fixed charge, and the layer was put at the interface by hand. The potentials have no explicit long-range electrostatics. PET-MAD's energies favour large dipoles more than r²SCAN's do, so it probably exaggerates differences between layers. The slab's free faces can set its gap. The melt's height is fixed by an assumed volume for each oxide, which the added thickness mostly repeats.", "note": "This is one small glass. Its step scatters from glass to glass by 0.6 to 1.2 V, depending on the layer, so only the mean of many is a prediction. A state's shares are as the DFT code divides it among the atoms, and another division would give other shares.", "zero_of_the_shifts": "The blank only adds HfO₂ to HfO₂, which should shift nothing, yet its vacuum step lies 0.26 ± 0.05 V from that of the stack with no layer, for an unknown cause. So the zero of these shifts is unsure by about that much, and those from the blank were mostly more negative than the measured ones.", "threshold_shift_of_all_cells_V": {"mean": -0.705, "standard_error": 0.066, "cells": 123, "mean_from_the_stack_with_no_layer": -0.446}, "r2SCAN": {"vacuum_step_hafnia_less_silica_eV": -1.317, "slab_gap_eV": 2.609, "highest_filled_state_shares": {"O": 0.95, "Si": 0.0, "Hf": 0.04, "Po": 0.01, "Ga": 0.01}, "lowest_empty_state_shares": {"O": 0.48, "Si": 0.02, "Hf": 0.02, "Po": 0.48, "Ga": 0.0}, "threshold_shift_V": -0.276, "largest_force_left_eV_per_angstrom": 0.084, "dopants": {"Ga": {"effective_coordination_number": 4.42, "oxygen_bond_angstrom": 1.873, "share_of_its_oxygens_on_Si": 0.12, "share_of_its_oxygens_on_Hf": 0.88}, "Po": {"effective_coordination_number": 4.23, "oxygen_bond_angstrom": 2.123, "share_of_its_oxygens_on_Si": 0.41, "share_of_its_oxygens_on_Hf": 0.59}}, "Si_O_Si_bridges": 42, "oxygens_on_one_Si": 12, "O_O_bonds": 0}, "structure_from_the_learned_potentials": {"cell_angstrom": [10.5, 10.5, 29.0], "elements": "O O O Si O Si O Si O O O Si Si O Si O Si O O Si O O O Si Si O O O Si Si O Si O Si O Si O Si O Si O O Si O Si O O O O Si O O O O O O O O O O Si O Si O Si O O O O O Si O O O O O Hf O Hf Hf Hf Hf O O O O Hf O O Hf O O Hf O O Hf O O Hf O O O Hf O O O O Hf O Hf Hf O O O Hf O Hf O Hf O Hf O O Hf O O O O O O O O O O Hf Hf O Hf O Hf O O Hf O O O O O O Po Ga Po O O Po O Po O O Po Po O O O O O Ga", "tags": "00010110010111000001011011011100011010101001101101001010110000110101000111112111221121212222221222112111212122122211121211122221211211212212211211111111111111111111111", "positions_angstrom": [[5.747, 2.725, 7.633], [1.735, 3.892, 5.664], [0.318, 4.396, 7.811], [6.06, 3.332, 9.096], [6.294, 5.914, 7.493], [4.395, 5.219, 13.235], [2.198, 4.291, 9.792], [0.259, 4.372, 6.183], [9.318, 0.576, 5.402], [8.442, 4.093, 12.395], [5.131, 6.697, 5.397], [9.561, 8.832, 11.258], [0.801, 4.943, 9.263], [3.799, 2.834, 11.309], [8.843, 1.992, 6.063], [10.344, 5.91, 5.78], [7.461, 5.685, 8.595], [9.013, 8.357, 6.042], [1.593, 8.544, 7.766], [6.722, 7.967, 10.681], [6.5, 4.325, 5.442], [5.568, 8.771, 9.859], [4.632, 0.435, 11.93], [5.953, 2.95, 6.044], [1.446, 8.084, 9.312], [7.419, 8.437, 18.228], [3.918, 0.04, 8.629], [10.085, 4.594, 10.289], [9.998, 4.194, 11.869], [4.197, 8.926, 9.019], [9.634, 3.344, 5.573], [9.035, 6.769, 6.244], [1.346, 0.962, 8.435], [3.607, 4.277, 10.581], [5.882, 2.119, 13.019], [6.416, 5.857, 5.864], [0.304, 8.793, 10.22], [2.049, 9.017, 6.284], [6.141, 2.185, 10.278], [10.226, 0.905, 8.466], [7.081, 6.544, 9.935], [4.352, 7.884, 7.736], [3.193, 3.701, 6.392], [1.075, 6.523, 9.256], [5.632, 7.904, 13.774], [0.735, 9.336, 5.426], [2.927, 8.403, 9.907], [5.916, 4.686, 12.937], [9.304, 1.963, 7.632], [5.091, 1.897, 11.521], [8.743, 6.346, 7.817], [9.842, 10.011, 7.739], [4.652, 6.625, 13.982], [4.4, 3.028, 5.479], [8.092, 8.867, 10.568], [3.531, 5.275, 6.873], [4.875, 4.358, 9.54], [3.703, 5.399, 11.747], [7.236, 1.981, 5.728], [2.794, 10.474, 6.391], [9.833, 9.723, 6.139], [7.792, 6.409, 5.289], [0.046, 6.733, 13.237], [6.754, 8.076, 14.971], [3.943, 6.858, 6.499], [9.798, 0.865, 9.977], [7.516, 4.09, 8.912], [0.84, 7.835, 18.124], [2.828, 7.73, 5.686], [3.059, 2.506, 7.514], [2.815, 0.906, 7.744], [0.094, 0.948, 15.373], [6.24, 0.464, 15.291], [9.185, 6.89, 17.409], [3.498, 4.273, 14.16], [0.696, 10.32, 18.045], [0.533, 5.508, 23.281], [8.461, 1.751, 13.834], [7.543, 1.419, 19.583], [0.438, 1.143, 19.608], [2.284, 8.172, 22.176], [7.532, 5.509, 23.281], [0.009, 2.633, 11.984], [3.366, 0.512, 17.816], [7.534, 6.761, 21.697], [5.924, 0.347, 18.818], [9.282, 8.172, 22.179], [5.615, 2.595, 19.938], [7.531, 4.037, 21.893], [5.78, 2.921, 22.183], [0.532, 9.287, 21.893], [9.281, 4.361, 23.708], [7.534, 0.256, 23.287], [7.53, 1.51, 21.705], [8.88, 4.27, 16.312], [0.533, 0.255, 23.287], [5.787, 9.609, 23.708], [2.283, 4.358, 23.71], [9.508, 3.826, 18.196], [2.41, 2.644, 19.812], [7.535, 9.29, 21.89], [2.253, 9.414, 16.195], [7.445, 6.739, 19.505], [5.907, 5.352, 19.834], [5.778, 1.553, 23.659], [3.274, 1.437, 15.027], [2.281, 6.801, 23.648], [0.517, 6.389, 19.575], [5.782, 6.804, 23.651], [4.031, 5.508, 23.279], [5.881, 4.072, 18.201], [4.029, 4.035, 21.891], [9.28, 9.607, 23.711], [9.284, 1.551, 23.659], [2.452, 9.14, 18.505], [9.346, 7.894, 19.968], [1.716, 1.088, 16.542], [2.28, 1.548, 23.662], [9.461, 8.957, 18.125], [5.78, 4.363, 23.705], [3.933, 1.263, 19.595], [9.896, 6.472, 14.701], [3.974, 7.897, 18.094], [2.28, 2.918, 22.186], [0.532, 6.76, 21.695], [4.033, 6.761, 21.695], [2.285, 9.606, 23.706], [2.302, 5.44, 19.929], [9.285, 6.802, 23.653], [6.89, 5.726, 17.667], [5.769, 7.833, 20.147], [0.532, 1.508, 21.704], [2.326, 0.072, 20.06], [6.307, 7.835, 12.257], [9.28, 2.92, 22.184], [4.113, 6.519, 19.59], [4.029, 1.509, 21.703], [5.785, 8.172, 22.176], [9.589, 7.499, 12.183], [4.035, 0.256, 23.286], [4.037, 9.288, 21.892], [9.37, 2.591, 20.069], [4.722, 0.506, 14.012], [0.532, 4.035, 21.893], [8.163, 10.381, 16.946], [2.327, 7.911, 20.129], [0.416, 5.265, 12.648], [4.015, 4.836, 18.186], [0.333, 2.257, 17.939], [8.101, 6.144, 15.933], [3.79, 3.236, 15.608], [7.149, 3.482, 14.074], [9.15, 5.313, 19.59], [2.503, 3.011, 16.89], [8.934, 10.42, 14.961], [4.569, 9.101, 13.958], [1.246, 7.7, 15.753], [9.113, 0.096, 19.492], [0.718, 4.928, 18.087], [6.111, 9.602, 17.058], [8.841, 1.485, 11.662], [7.595, 2.844, 18.221], [5.52, 3.461, 16.194], [9.604, 10.14, 12.301], [1.285, 7.719, 13.625], [10.045, 8.839, 15.998], [2.33, 4.081, 18.505]]}, "structure_after_r2SCAN": {"cell_angstrom": [10.5, 10.5, 29.0], "elements": "O O O Si O Si O Si O O O Si Si O Si O Si O O Si O O O Si Si O O O Si Si O Si O Si O Si O Si O Si O O Si O Si O O O O Si O O O O O O O O O O Si O Si O Si O O O O O Si O O O O O Hf O Hf Hf Hf Hf O O O O Hf O O Hf O O Hf O O Hf O O Hf O O O Hf O O O O Hf O Hf Hf O O O Hf O Hf O Hf O Hf O O Hf O O O O O O O O O O Hf Hf O Hf O Hf O O Hf O O O O O O Po Ga Po O O Po O Po O O Po Po O O O O O Ga", "tags": "00010110010111000001011011011100011010101001101101001010110000110101000111112111221121212222221222112111212122122211121211122221211211212212211211111111111111111111111", "positions_angstrom": [[5.747, 2.725, 7.633], [1.735, 3.892, 5.664], [0.318, 4.396, 7.811], [6.076, 3.33, 9.08], [6.294, 5.914, 7.493], [4.448, 5.163, 13.158], [2.217, 4.268, 9.77], [0.259, 4.372, 6.183], [9.318, 0.576, 5.402], [8.557, 4.026, 12.394], [5.131, 6.697, 5.397], [9.593, 8.818, 11.222], [0.815, 4.921, 9.253], [3.845, 2.816, 11.277], [8.843, 1.992, 6.063], [10.344, 5.91, 5.78], [7.461, 5.685, 8.595], [9.013, 8.357, 6.042], [1.593, 8.544, 7.766], [6.747, 7.957, 10.637], [6.5, 4.325, 5.442], [5.594, 8.766, 9.831], [4.649, 0.364, 11.762], [5.953, 2.95, 6.044], [1.469, 8.065, 9.304], [7.616, 8.234, 17.852], [3.918, 0.04, 8.629], [10.087, 4.494, 10.225], [10.071, 4.128, 11.813], [4.207, 8.929, 9.013], [9.634, 3.344, 5.573], [9.035, 6.769, 6.244], [1.346, 0.962, 8.435], [3.63, 4.255, 10.543], [5.933, 1.997, 12.933], [6.416, 5.857, 5.864], [0.328, 8.804, 10.186], [2.049, 9.017, 6.284], [6.184, 2.168, 10.236], [10.226, 0.905, 8.466], [7.095, 6.529, 9.932], [4.352, 7.884, 7.736], [3.193, 3.701, 6.392], [1.079, 6.507, 9.282], [5.68, 7.817, 13.704], [0.735, 9.336, 5.426], [2.945, 8.387, 9.904], [5.946, 4.566, 12.918], [9.304, 1.963, 7.632], [5.119, 1.843, 11.443], [8.743, 6.346, 7.817], [9.842, 10.011, 7.739], [4.736, 6.527, 13.965], [4.4, 3.028, 5.479], [8.112, 8.858, 10.558], [3.531, 5.275, 6.873], [4.888, 4.348, 9.504], [3.77, 5.4, 11.68], [7.236, 1.981, 5.728], [2.794, 10.474, 6.391], [9.833, 9.723, 6.139], [7.792, 6.409, 5.289], [0.212, 6.664, 13.059], [6.806, 8.015, 14.875], [3.943, 6.858, 6.499], [9.744, 0.864, 9.956], [7.516, 4.09, 8.912], [1.07, 7.673, 17.827], [2.828, 7.73, 5.686], [3.059, 2.506, 7.514], [2.815, 0.906, 7.744], [0.271, 0.773, 15.068], [6.19, 0.346, 15.191], [9.425, 6.685, 17.236], [3.467, 4.267, 14.05], [0.883, 10.154, 17.767], [0.745, 5.337, 22.959], [8.488, 1.608, 13.829], [7.733, 1.228, 19.262], [0.616, 0.98, 19.323], [2.496, 8.002, 21.854], [7.744, 5.338, 22.959], [0.095, 2.565, 11.958], [3.584, 0.348, 17.505], [7.746, 6.59, 21.375], [6.098, 0.142, 18.606], [9.494, 8.001, 21.857], [5.806, 2.457, 19.611], [7.743, 3.866, 21.571], [5.992, 2.75, 21.861], [0.744, 9.116, 21.571], [9.493, 4.19, 23.386], [7.746, 0.086, 22.965], [7.742, 1.34, 21.383], [8.997, 4.137, 16.004], [0.744, 0.085, 22.965], [5.999, 9.438, 23.386], [2.494, 4.188, 23.389], [9.68, 3.65, 17.904], [2.595, 2.489, 19.522], [7.747, 9.119, 21.568], [2.428, 9.292, 15.909], [7.65, 6.579, 19.198], [6.102, 5.182, 19.563], [5.989, 1.382, 23.337], [3.299, 1.374, 14.747], [2.493, 6.63, 23.327], [0.68, 6.213, 19.257], [5.994, 6.633, 23.329], [4.243, 5.338, 22.957], [6.065, 3.931, 17.99], [4.241, 3.865, 21.569], [9.492, 9.437, 23.389], [9.496, 1.38, 23.337], [2.652, 9.004, 18.211], [9.547, 7.721, 19.651], [1.845, 0.947, 16.281], [2.492, 1.378, 23.34], [9.639, 8.809, 17.833], [5.992, 4.192, 23.383], [4.122, 1.104, 19.301], [10.142, 6.292, 14.53], [4.211, 7.8, 17.745], [2.492, 2.748, 21.864], [0.744, 6.589, 21.374], [4.245, 6.59, 21.374], [2.497, 9.436, 23.384], [2.494, 5.298, 19.605], [9.497, 6.631, 23.331], [7.085, 5.551, 17.375], [5.978, 7.674, 19.797], [0.744, 1.338, 21.382], [2.531, -0.087, 19.76], [6.352, 7.76, 12.202], [9.492, 2.75, 21.863], [4.308, 6.402, 19.274], [4.241, 1.339, 21.382], [5.997, 8.002, 21.855], [9.65, 7.468, 12.132], [4.246, 0.085, 22.964], [4.249, 9.118, 21.57], [9.562, 2.42, 19.734], [4.746, 0.378, 13.84], [0.744, 3.865, 21.572], [8.328, 10.284, 16.714], [2.601, 7.758, 19.8], [0.59, 5.223, 12.429], [4.222, 4.72, 17.852], [0.489, 2.076, 17.626], [8.358, 6.049, 15.723], [3.869, 3.13, 15.368], [7.128, 3.34, 14.094], [9.339, 5.116, 19.305], [2.694, 2.84, 16.709], [9.08, 10.278, 14.765], [4.581, 8.978, 13.829], [1.477, 7.571, 15.509], [9.307, -0.082, 19.222], [0.895, 4.746, 17.78], [6.187, 9.401, 16.83], [8.9, 1.496, 11.669], [7.764, 2.673, 17.897], [5.668, 3.314, 15.836], [9.647, 10.119, 12.255], [1.452, 7.653, 13.411], [10.216, 8.64, 15.734], [2.532, 3.946, 18.249]]}, "run_times": ["melt and quench of 2 cells with the learned potential PET-MAD, 64 runs (167 atoms): 2,151 to 11,276 s each on 4 vCPUs (AMD EPYC, Intel Xeon).", "r²SCAN relaxation, 127 runs (167 atoms): 520 to 3,984 s each on 16 vCPUs (AMD EPYC, Intel Xeon).", "HSE06 single point, 4 runs (167 atoms): 663 to 1,108 s each on 16 vCPUs (AMD EPYC, Intel Xeon)."]}